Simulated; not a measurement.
{"formula": "CrMnAlC", "space_group": "P-3m1", "property": "electric field gradients and quadrupole couplings", "method": {"name": "r²SCAN", "program": "dft", "known_error": "In our tests on 74 crystals, none a known magnet or with a U, 83 quadrupole couplings lay typically 10% from the measured ones, but small ones can be far off, and in four salts with nearly degenerate d orbitals Fe's Mössbauer splittings were mostly 1.6 to 3 times too large."}, "notes": ["The gradients are for atoms at rest. Vzz is the tensor's principal value of largest size. A coupling is the size of eQVzz/h, for the isotope's tabulated quadrupole moment Q (Stone, IAEA, INDC(NDS)-0833, 2021). A site's number counts its element's sites in the structure's order.", "The remaining notes are on the crystal's structure and ground state.", "r²SCAN puts the magnetic metals Cr, Fe and Co too low in energy beside many of their compounds, so one that has been made can seem unstable, most of all where that element is among its competing phases.", "r²SCAN can give a metal moments that are too large, or that the real one lacks, and can choose the wrong order."], "caution": "Some of these results are doubtful; see the notes after them.", "values": {"sites": {"Cr": {"Vzz_1e21_V_per_m2": -1.38, "asymmetry": 0.0, "isotope": "53Cr", "quadrupole_coupling_size_MHz": 5.01, "highest_NQR_line_MHz": 2.5}, "Mn": {"Vzz_1e21_V_per_m2": 0.74, "asymmetry": 0.0, "isotope": "55Mn", "quadrupole_coupling_size_MHz": 5.87, "highest_NQR_line_MHz": 1.76}, "Al": {"Vzz_1e21_V_per_m2": -3.14, "asymmetry": 0.0, "Vzz_axis": "along c", "isotope": "27Al", "quadrupole_coupling_size_MHz": 11.1, "highest_NQR_line_MHz": 3.34}, "C1": {"Vzz_1e21_V_per_m2": 0.07, "asymmetry": 0.0}, "C2": {"Vzz_1e21_V_per_m2": 0.4, "asymmetry": 0.0}}}, "structure": {"cell": {"a": 2.84, "c": 12.664}, "sites": [["Cr", "2d", "1/3", "2/3", 0.0844], ["Mn", "2d", "1/3", "2/3", 0.4134], ["Al", "2d", "1/3", "2/3", 0.7539], ["C", "1a", 0, 0, 0], ["C", "1b", 0, 0, 0.5]], "relaxed_in": "r²SCAN", "starting_structure": "a calculated one, made by putting other elements into a structure from the Materials Project or the Crystallography Open Database and relaxing it with the learned potential PET-OMat"}, "ground_state": {"method": "r²SCAN", "program": "dft", "energy_above_hull_meV_per_atom": 16, "magnetic_order": "ferromagnetic", "kind_of_order_is_decided_in_this_method": false}, "notes_on_the_results": {"notes": ["By Löwdin's projections, Al's p orbital along the axis of Vzz holds 0.97 electrons, and the two across it 0.69 each on average. These counts move charge from anions to cations, so they compare only between sites with like neighbours, and to about 0.03 electron. In our tests such counts followed large changes of a gradient, but not always those of about 10%.", "At Cr, Mn, C1 and C2, a coarser mesh of k-points may change the gradient by up to a quarter, or by 0.04 × 10²¹ V/m² where it is small.", "The gradients are those of the magnetic state, whose order, uneven filling of the orbitals or slight distortion can give a site a gradient or an asymmetry that the structure's symmetry forbids. Where it makes a site's atoms differ, the largest is given. Vzz runs from −3.14 to −3.00 at Al, from −1.38 to −1.21 at Cr and from +0.63 to +0.74 at Mn. An NQR line leaves out the hyperfine field of that order, which would split it.", "The remaining notes are on the crystal's structure and ground state.", "The magnetic order is undecided, since the lowest states are too close to rank with confidence."]}, "run_times": {"this_property": ["r²SCAN single point with electric field gradients, 2 runs (8 atoms, spin-polarised): 73 s (2,420 k-points) and 99 s (4,500 k-points) on 16 vCPUs (AMD EPYC).", "r²SCAN single point (8 atoms, 1,296 k-points, spin-polarised): 35 s on 16 vCPUs (AMD EPYC).", "Together these used 55 vCPU-minutes."]}}